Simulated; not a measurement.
{"subject": "Diffusion of Hf along the Σ5 (210)[001] symmetric tilt boundary of Rh (fcc)", "series": ["Solutes and the host's own atoms diffusing along the Σ5 (210)[001] symmetric tilt boundary of Rh (fcc), in which the moving element changes", "Diffusion of Hf along grain boundaries of Rh (fcc), in which the boundary changes", "Diffusion of Hf along the Σ5 (210)[001] symmetric tilt boundary of metals, in which the host changes"], "method": "Plane-wave PAW r²SCAN, at a cutoff of 450 eV, with no spin–orbit coupling, zero-point energy, tunnelling or entropy. The periodic cell has 150 sites and one defect, 8.5 Å from its images. Its size is fixed, as are the atoms at its second boundary, 13.1 Å away. The perfect crystal's cell has 108 sites, and meshes that are about as dense. A learned potential proposed the defect's forms and the hops between them, some of several atoms at once, within about 4.5 Å of the boundary. An optimiser of ours then relaxed on r²SCAN's forces the forms that might be lowest, and the forms and saddles of the lowest routes, aiming at 0.03 eV/Å, on 5 k-points and with a Gaussian smearing of 0.25 eV. Those runs had no spin. It passed by those of the host's hops that the potential, corrected by the case's DFT results, put about 0.3 eV or more under their route's top. Hops in which atoms pass from site to site in a ring round the cell were left out. Each relaxed hop was traced from end to end, in steps that move no atom by more than about 1 Å, so a short one may have no points but its ends and its top. No frequencies were calculated. Each energy is a single point on 25 k-points, with a search for lower electronic states, extrapolated from a smearing of 0.15 eV. There the program solves a few k-points and interpolates to the rest, and the search's trials take a coarser mesh. The other methods are such single points on r²SCAN's deciding structures, on 25 k-points, scaled to their own volume of Rh: PBEsol (360 eV, lengths × 0.9943) and RPBE (360 eV, lengths × 1.0142). Lengths, charges and moments are r²SCAN's. A route is a chain of hops that carries Hf on without end, at least partly along the named direction, and its migration barrier is its highest point over that defect's lowest form. A guest and its vacancy or extra atom travel together, within about half the cell's width, so routes on which they part are left out. Each activation energy counts from the lowest state in its own cell, so where the boundary binds the mover it can have a higher one than the crystal and still carry more. An activation energy adds the cost of forming that defect from the lowest state of Hf in the same cell, with the host's atoms taken from or given to the perfect crystal.", "known_errors": "In random cases without a gap, a second search, twice as hard and on another potential, changed the easiest direction's value by 0.03 eV on average (2% of the mean value), and by over 0.1 eV in 4 of 32, and the other direction's by 0.02 eV on average (1% of the mean value), and by over 0.1 eV in 3 of 32. In tests, mostly of metals' grain boundaries, a new search in a cell of about twice the area changed the easiest direction's value by 0.15 eV on average (8% of the mean value), and by over 0.1 eV in 7 of 12, and the other direction's by 0.13 eV on average (6% of the mean value), and by over 0.1 eV in 3 of 11. One ordered boundary or interface at 0 K isn't a real one, which is more disordered and has many routes.", "lab_check": "This sort missed its lab check, of activation energies in metals. Differences between guests in one metal were off by 0.41 eV, or 148% of their measured size. Differences between metals' self-diffusion were off by 0.50 eV, or 54% of their measured size. Most guests' measurements are of the triple product, which includes segregation, and were compared with the route's top over the guest in the perfect crystal. The median of three of our higher-energy boundaries stood for a polycrystal. Each was taken in its easiest direction, though a real polycrystal needs the harder ones too.", "clean_boundary": {"method": "r²SCAN", "crystal": "fcc", "sigma": 5, "disorientation_deg": 36.87, "energy_J_m2": 1.457, "excess_volume_A": 0.38, "work_of_separation_J_m2": 4.15, "roomiest_hole_radius_A": 2.2, "roomiest_hole_radius_in_the_bulk_A": 1.9, "repeat_in_coincidence_cells": 1, "found_by": "A search of 1,798 trials on interatomic potentials, ranked by the learned PET-MAD, varied the grains' slide, the boundary's number of atoms and its repeat, at the crystal's composition. r²SCAN relaxed the lowest candidates, and this is the lowest of those that ended soundly, or the simplest that ties with it."}, "doubts": ["Some of these results are doubtful; see the notes after them."], "in_the_perfect_crystal": [{"defect": "Hf on a site", "searched": {"PET-MAD": {"starts": 5, "forms": 1}, "r²SCAN": {"forms": 1}}, "forms": [{"form": "A", "Hf": {"neighbours_A": {"Rh": [2.71, 2.71, 2.72, 2.72, 2.72, 2.72, 2.72, 2.72, 2.72, 2.72, 2.72, 2.72]}, "next_atom_beyond_those_A": 3.79, "Voronoi_volume_A3": 14.2, "from_the_nearest_Rh_site_A": 0.0, "Bader_charge_e": 1.77}, "over_the_lowest_form_eV": {"r²SCAN": 0.0}}], "lowest_form_over_the_lowest_state_of_Hf_here_eV": {"r²SCAN": 0.0, "PBEsol": 0.0, "RPBE": 0.0}}, {"defect": "Hf in place of Rh, with one Rh vacancy", "searched": {"PET-MAD": {"starts": 20, "forms": 5, "paths": 14}, "r²SCAN": {"forms": 3, "paths": 2, "further_tops_looked_at": 1}}, "forms": [{"form": "A", "Hf": {"neighbours_A": {"Rh": [2.7, 2.7, 2.7, 2.7, 2.72, 2.72, 2.73, 2.73, 2.73, 2.73, 2.74, 2.77]}, "next_atom_beyond_those_A": 3.75, "Voronoi_volume_A3": 14.3, "from_the_nearest_Rh_site_A": 0.05, "Bader_charge_e": 1.78}, "emptiest_Rh_site_before_it_was_emptied": {"neighbours_A": {"Rh": [2.69, 2.69, 2.69, 2.69, 2.69, 2.69, 2.69, 2.69, 2.69, 2.69, 2.69, 2.69]}, "next_atom_beyond_those_A": 3.8, "Voronoi_volume_A3": 13.7}, "nearest_atom_to_that_site_now_A": 2.58, "Hf_to_that_A": 5.32, "over_the_lowest_form_eV": {"r²SCAN": 0.0}}, {"form": "B", "Hf": {"neighbours_A": {"Rh": [2.66, 2.66, 2.66, 2.66, 2.71, 2.71, 2.77, 2.77, 2.77, 2.77, 2.83]}, "next_atom_beyond_those_A": 3.64, "Voronoi_volume_A3": 15.5, "from_the_nearest_Rh_site_A": 0.15, "Bader_charge_e": 1.78}, "emptiest_Rh_site_before_it_was_emptied": {"neighbours_A": {"Rh": [2.69, 2.69, 2.69, 2.69, 2.69, 2.69, 2.69, 2.69, 2.69, 2.69, 2.69, 2.69]}, "next_atom_beyond_those_A": 3.8, "Voronoi_volume_A3": 13.7}, "nearest_atom_to_that_site_now_A": 2.54, "Hf_to_that_A": 2.54, "over_the_lowest_form_eV": {"r²SCAN": 0.06}}, {"form": "C", "Hf": {"neighbours_A": {"Rh": [2.71, 2.71, 2.71, 2.71, 2.71, 2.72, 2.72, 2.72, 2.72, 2.72, 2.73, 2.74]}, "next_atom_beyond_those_A": 3.78, "Voronoi_volume_A3": 14.2, "from_the_nearest_Rh_site_A": 0.01, "Bader_charge_e": 1.77}, "emptiest_Rh_site_before_it_was_emptied": {"neighbours_A": {"Rh": [2.69, 2.69, 2.69, 2.69, 2.69, 2.69, 2.69, 2.69, 2.69, 2.69, 2.69, 2.69]}, "next_atom_beyond_those_A": 3.8, "Voronoi_volume_A3": 13.7}, "nearest_atom_to_that_site_now_A": 2.63, "Hf_to_that_A": 4.65, "over_the_lowest_form_eV": {"r²SCAN": 0.19}}], "lowest_form_over_the_lowest_state_of_Hf_here_eV": {"r²SCAN": 1.67, "PBEsol": 1.91, "RPBE": 1.57}, "main_hops": [{"hop": 1, "between_forms": ["B", "B"], "atoms_that_move_A": [["Hf", 2.39]], "Hf_at_the_top": {"neighbours_A": {"Rh": [2.49, 2.49, 2.49, 2.49, 2.95, 2.95, 2.95, 2.96]}, "next_atom_beyond_those_A": 3.52, "Voronoi_volume_A3": 17.6, "Bader_charge_e": 1.8}, "top_over_its_two_ends_eV": {"r²SCAN": [1.15, 1.15]}, "top_over_the_lowest_form_eV": {"r²SCAN": 1.21}}, {"hop": 2, "between_forms": ["B", "C"], "atoms_that_move_A": [["Rh", 2.59]], "Rh_at_the_top": {"neighbours_A": {"Rh": [2.46, 2.46, 2.47, 2.48]}, "next_atom_beyond_those_A": 2.86, "Voronoi_volume_A3": 17.2, "Bader_charge_e": 0.03}, "top_over_its_two_ends_eV": {"r²SCAN": [1.82, 1.69]}, "top_over_the_lowest_form_eV": {"r²SCAN": 1.88}}], "lowest_route_in_any_direction": {"hops_in_a_repeat": 7, "repeat_A": 2.69, "highest_hop": 2, "migration_barrier_eV": {"r²SCAN": 1.88, "PBEsol": 1.96, "RPBE": 1.71}}}, {"defect": "Hf as an interstitial, or on a site beside an interstitial Rh atom", "not_calculated": "The learned potential put this defect's forms, and any routes that it found, over 1 eV above another's."}], "at_the_boundary": [{"defect": "Hf on a site", "searched": {"PET-MAD": {"starts": 27, "forms": 11}, "r²SCAN": {"forms": 1}}, "forms": [{"form": "A", "Hf": {"height_A": 0.04, "neighbours_A": {"Rh": [2.79, 2.79, 2.8, 2.8, 2.83, 2.83, 2.83, 2.85, 2.85, 2.86, 2.86, 2.86]}, "next_atom_beyond_those_A": 3.78, "Voronoi_volume_A3": 16.6, "from_the_nearest_Rh_site_A": 0.01, "Bader_charge_e": 1.81}, "over_the_lowest_form_eV": {"r²SCAN": 0.0}}], "lowest_form_over_the_lowest_state_of_Hf_here_eV": {"r²SCAN": 0.0, "PBEsol": 0.0, "RPBE": 0.0}}, {"defect": "Hf in place of Rh, with one Rh vacancy", "searched": {"PET-MAD": {"starts": 252, "forms": 229, "paths": 794}, "r²SCAN": {"forms": 27, "paths": 23, "further_tops_looked_at": 10}}, "forms": [{"form": "A", "Hf": {"height_A": 0.03, "neighbours_A": {"Rh": [2.69, 2.69, 2.7]}, "next_atom_beyond_those_A": 3.04, "Voronoi_volume_A3": 19.1, "from_the_nearest_Rh_site_A": 1.18, "Bader_charge_e": 1.87}, "emptiest_Rh_site_before_it_was_emptied": {"height_A": 1.22, "neighbours_A": {"Rh": [2.37, 2.59, 2.59, 2.6, 2.61, 2.64, 2.64, 2.79, 2.83, 2.83]}, "next_atom_beyond_those_A": 3.64, "Voronoi_volume_A3": 14.4}, "nearest_atom_to_that_site_now_A": 1.19, "Hf_to_that_A": 1.19, "over_the_lowest_form_eV": {"r²SCAN": 0.0}}, {"form": "B", "Hf": {"height_A": 1.07, "neighbours_A": {"Rh": [2.4, 2.63, 2.66, 2.66, 2.66, 2.66, 2.74, 2.76, 2.88, 2.9]}, "next_atom_beyond_those_A": 3.63, "Voronoi_volume_A3": 15.2, "from_the_nearest_Rh_site_A": 0.18, "Bader_charge_e": 1.73}, "emptiest_Rh_site_before_it_was_emptied": {"height_A": 1.22, "neighbours_A": {"Rh": [2.37, 2.59, 2.59, 2.6, 2.61, 2.64, 2.64, 2.79, 2.83, 2.83]}, "next_atom_beyond_those_A": 3.64, "Voronoi_volume_A3": 14.4}, "nearest_atom_to_that_site_now_A": 2.11, "Hf_to_that_A": 5.11, "over_the_lowest_form_eV": {"r²SCAN": 1.39}}], "main_hops": [{"hop": 1, "between_forms": ["one that isn't listed", "B"], "atoms_that_move_A": [["Rh", 2.44], ["Rh", 2.09], ["Hf", 2.08]], "Hf_at_the_top": {"height_A": 1.14, "neighbours_A": {"Rh": [2.49, 2.58, 2.58, 2.65, 2.65, 2.84, 2.85, 2.98]}, "next_atom_beyond_those_A": 3.2, "Voronoi_volume_A3": 16.4, "Bader_charge_e": 1.77}, "top_over_the_lowest_form_eV": {"r²SCAN": 1.94}}, {"hop": 2, "between_forms": ["one that isn't listed", "one that isn't listed"], "atoms_that_move_A": [["Rh", 2.7], ["Hf", 2.6]], "Hf_at_the_top": {"height_A": 1.21, "neighbours_A": {"Rh": [2.51, 2.54, 2.54, 2.58, 2.63, 2.64]}, "next_atom_beyond_those_A": 2.98, "Voronoi_volume_A3": 16.4, "Bader_charge_e": 1.72}, "top_over_the_lowest_form_eV": {"r²SCAN": 1.98}}, {"hop": 3, "between_forms": ["B", "A"], "atoms_that_move_A": [["Rh", 2.62], ["Rh", 2.6], ["Hf", 1.1]], "Hf_at_the_top": {"height_A": 0.88, "neighbours_A": {"Rh": [2.44, 2.63, 2.68, 2.69, 2.71, 2.78, 2.81, 2.84, 2.87, 2.87]}, "next_atom_beyond_those_A": 3.57, "Voronoi_volume_A3": 15.8, "Bader_charge_e": 1.76}, "top_over_its_two_ends_eV": {"r²SCAN": [0.64, 2.03]}, "top_over_the_lowest_form_eV": {"r²SCAN": 2.03}}], "lowest_route_along_[001]": {"hops_in_a_repeat": 9, "repeat_A": {"[001]": 1.9, "[1-20]": 4.25}, "highest_hop": 3, "migration_barrier_eV": {"r²SCAN": 2.03, "PBEsol": 2.28, "RPBE": 1.89}}, "lowest_route_along_[1-20]": {"hops_in_a_repeat": 9, "repeat_A": {"[001]": 1.9, "[1-20]": 4.25}, "highest_hop": 3, "migration_barrier_eV": {"r²SCAN": 2.03, "PBEsol": 2.28, "RPBE": 1.89}}}, {"defect": "Hf as an interstitial, or on a site beside an interstitial Rh atom", "searched": {"PET-MAD": {"starts": 160, "forms": 76, "paths": 751}, "r²SCAN": {"forms": 5, "paths": 4, "further_tops_looked_at": 14}}, "forms": [{"form": "A", "Hf": {"height_A": 0.04, "neighbours_A": {"Rh": [2.77, 2.78, 2.81, 2.82, 2.82, 2.82, 2.83, 2.83, 2.85, 2.87, 2.92, 2.94]}, "next_atom_beyond_those_A": 3.68, "Voronoi_volume_A3": 16.7, "from_the_nearest_Rh_site_A": 0.02, "Bader_charge_e": 1.83}, "Rh_atom_farthest_off_a_site": {"height_A": 0.06, "neighbours_A": {"Rh": [2.37, 2.37, 2.49, 2.49, 2.49, 2.5, 2.59, 2.68, 2.69]}, "next_atom_beyond_those_A": 3.17, "Voronoi_volume_A3": 12.5, "from_the_nearest_Rh_site_A": 2.07}, "Hf_to_that_A": 4.57, "host_atoms_well_off_their_sites": 1, "over_the_lowest_form_eV": {"r²SCAN": 0.0}}, {"form": "B", "Hf": {"height_A": 0.04, "neighbours_A": {"Rh": [2.65, 2.75, 2.79, 2.79, 2.79, 2.79, 2.79, 2.92, 2.94, 2.96, 2.96, 3.0, 3.0]}, "next_atom_beyond_those_A": 3.79, "Voronoi_volume_A3": 16.2, "from_the_nearest_Rh_site_A": 0.13, "Bader_charge_e": 1.82}, "Rh_atom_farthest_off_a_site": {"height_A": 0.05, "neighbours_A": {"Rh": [2.36, 2.36, 2.51, 2.51, 2.52, 2.52, 2.66, 2.66], "Hf": [2.65]}, "next_atom_beyond_those_A": 3.21, "Voronoi_volume_A3": 12.7, "from_the_nearest_Rh_site_A": 2.03}, "Hf_to_that_A": 2.65, "host_atoms_well_off_their_sites": 1, "over_the_lowest_form_eV": {"r²SCAN": 0.11}}, {"form": "C", "Hf": {"height_A": 1.16, "neighbours_A": {"Rh": [2.49, 2.54, 2.55, 2.56, 2.7, 2.72, 2.77, 2.8, 2.84, 3.06]}, "next_atom_beyond_those_A": 3.21, "Voronoi_volume_A3": 15.0, "from_the_nearest_Rh_site_A": 0.34, "Bader_charge_e": 1.73}, "Rh_atom_farthest_off_a_site": {"height_A": 0.12, "neighbours_A": {"Rh": [2.36, 2.39, 2.48, 2.54, 2.58, 2.58, 2.73, 2.78, 2.95], "Hf": [2.55]}, "next_atom_beyond_those_A": 3.33, "Voronoi_volume_A3": 12.9, "from_the_nearest_Rh_site_A": 2.04}, "Hf_to_that_A": 2.55, "host_atoms_well_off_their_sites": 1, "over_the_lowest_form_eV": {"r²SCAN": 0.68}}, {"form": "D", "Hf": {"height_A": 0.23, "neighbours_A": {"Rh": [2.38, 2.49, 2.53, 2.53, 2.55, 2.6, 2.6, 2.82, 2.84, 2.84]}, "next_atom_beyond_those_A": 3.34, "Voronoi_volume_A3": 13.3, "from_the_nearest_Rh_site_A": 2.01, "Bader_charge_e": 1.6}, "over_the_lowest_form_eV": {"r²SCAN": 1.54}}], "main_hops": [{"hop": 1, "between_forms": ["C", "D"], "atoms_that_move_A": [["Rh", 1.97], ["Hf", 1.89]], "Hf_at_the_top": {"height_A": 0.45, "neighbours_A": {"Rh": [2.4, 2.53, 2.56, 2.56, 2.6, 2.63, 2.66, 2.81, 2.84]}, "next_atom_beyond_those_A": 3.1, "Voronoi_volume_A3": 14.1, "Bader_charge_e": 1.65}, "top_over_its_two_ends_eV": {"r²SCAN": [0.96, 0.1]}, "top_over_the_lowest_form_eV": {"r²SCAN": 1.64}}, {"hop": 2, "between_forms": ["C", "C"], "atoms_that_move_A": [["Rh", 2.72], ["Rh", 2.72]], "Rh_at_the_top": {"height_A": 0.02, "neighbours_A": {"Rh": [2.3, 2.42, 2.45, 2.5, 2.5]}, "next_atom_beyond_those_A": 2.87, "Voronoi_volume_A3": 15.0, "Bader_charge_e": -0.06}, "top_over_its_two_ends_eV": {"r²SCAN": [0.99, 0.99]}, "top_over_the_lowest_form_eV": {"r²SCAN": 1.67}}, {"hop": 3, "between_forms": ["one that isn't listed", "D"], "atoms_that_move_A": [["Rh", 2.57], ["Hf", 2.26]], "Hf_at_the_top": {"height_A": 0.06, "neighbours_A": {"Rh": [2.46, 2.46, 2.46, 2.57, 2.58, 2.77, 2.77, 2.81, 2.84]}, "next_atom_beyond_those_A": 3.35, "Voronoi_volume_A3": 14.8, "Bader_charge_e": 1.69}, "top_over_the_lowest_form_eV": {"r²SCAN": 2.07}}, {"hop": 4, "between_forms": ["B", "C"], "atoms_that_move_A": [["Hf", 4.33], ["Rh", 2.56], ["Rh", 2.32]], "Hf_at_the_top": {"height_A": 0.04, "neighbours_A": {"Rh": [2.36, 2.36, 2.51, 2.62, 2.63, 2.72]}, "next_atom_beyond_those_A": 2.95, "Voronoi_volume_A3": 15.0, "Bader_charge_e": 1.67}, "top_over_its_two_ends_eV": {"r²SCAN": [2.05, 1.48]}, "top_over_the_lowest_form_eV": {"r²SCAN": 2.16}}], "lowest_route_along_[001]": {"hops_in_a_repeat": 3, "repeat_A": {"[001]": 3.8, "[1-20]": 0.0}, "highest_hop": 2, "migration_barrier_eV": {"r²SCAN": 1.67, "PBEsol": 1.9, "RPBE": 1.58}}, "lowest_route_along_[1-20]": {"hops_in_a_repeat": 5, "repeat_A": {"[001]": 1.9, "[1-20]": 4.25}, "highest_hop": 4, "migration_barrier_eV": {"r²SCAN": 2.16, "PBEsol": 2.26, "RPBE": 2.01}}}], "result": {"in the perfect crystal": {"carried_in_r²SCAN_by": "Hf in place of Rh, with one Rh vacancy", "activation_energy_eV": {"r²SCAN": 3.54, "PBEsol": 3.87, "RPBE": 3.28}}, "along [001]": {"carried_in_r²SCAN_by": "Hf in place of Rh, with one Rh vacancy", "activation_energy_eV": {"r²SCAN": 2.37, "PBEsol": 2.6, "RPBE": 2.21}}, "along [1-20]": {"carried_in_r²SCAN_by": "Hf in place of Rh, with one Rh vacancy", "activation_energy_eV": {"r²SCAN": 2.37, "PBEsol": 2.6, "RPBE": 2.21}}, "segregation_energy_eV_negative_if_bound": {"r²SCAN": -0.45, "PBEsol": -0.6, "RPBE": -0.46}, "easiest_top_over_the_lowest_state_in_the_perfect_crystal_eV": {"r²SCAN": 1.92, "PBEsol": 2.01, "RPBE": 1.74}, "easiest_direction_less_the_perfect_crystal_eV": {"r²SCAN": -1.17, "PBEsol": -1.26, "RPBE": -1.07}, "agreement": "The methods agree on the sign. In r²SCAN, PBEsol and RPBE the activation energy is lower along the boundary. They span 0.19 eV, or 15% of the largest.", "with_the_segregation_energy_counted": {"about": "That difference plus the segregation energy is the change in the activation energy of the flux of Hf, while it's dilute and in equilibrium with the perfect crystal. A strongly bound one soon fills its sites, and then gains less.", "easiest_direction_less_the_perfect_crystal_eV": {"r²SCAN": -1.62, "PBEsol": -1.86, "RPBE": -1.54}, "agreement": "The methods agree on the sign. In r²SCAN, PBEsol and RPBE that flux has a lower activation energy along the boundary. They span 0.32 eV, or 17% of the largest."}, "log10_rates": {"about": "The common logarithm of (kT/h) exp(−E/kT), per second, with that activation energy as E. The prefactor is assumed, and entropies and correlation are left out, so it may be off by a few powers of ten.", "at_100_C": {"easiest direction": {"r²SCAN": -19.1, "PBEsol": -22.2, "RPBE": -17.0, "spread": 5.2}, "perfect crystal": {"r²SCAN": -34.9, "PBEsol": -39.4, "RPBE": -31.4, "spread": 8.0}}, "at_400_C": {"easiest direction": {"r²SCAN": -4.6, "PBEsol": -6.3, "RPBE": -3.4, "spread": 2.9}, "perfect crystal": {"r²SCAN": -13.4, "PBEsol": -15.8, "RPBE": -11.4, "spread": 4.4}}}}, "structures": {"of": "Hf in place of Rh, with one Rh vacancy, at the boundary, relaxed in r²SCAN", "cell_A": [[9.5016, -4.2492, 0.0], [0.0, 8.4984, 0.0], [0.0, 0.0, 26.248]], "boundary_at_z_A": 13.12, "symbols": "Rh Rh Rh Rh Rh Rh Rh Rh Rh Rh Rh Rh Rh Rh Rh Rh Rh Rh Rh Rh Rh Rh Rh Rh Rh Rh Rh Rh Rh Rh Rh Rh Rh Rh Rh Rh Rh Rh Rh Rh Rh Rh Rh Rh Rh Rh Rh Rh Rh Rh Rh Rh Rh Rh Rh Rh Rh Rh Rh Rh Rh Rh Rh Rh Rh Rh Rh Rh Rh Rh Rh Rh Rh Rh Rh Rh Rh Rh Rh Rh Rh Rh Rh Rh Rh Rh Rh Rh Rh Rh Rh Rh Rh Rh Rh Rh Rh Rh Rh Rh Rh Rh Rh Rh Rh Rh Rh Rh Rh Rh Rh Rh Rh Rh Rh Rh Rh Rh Rh Rh Rh Rh Rh Rh Rh Rh Rh Rh Rh Rh Rh Rh Rh Rh Rh Rh Rh Rh Rh Rh Rh Rh Rh Rh Rh Rh Rh Rh Hf", "lowest_form_A": [[0.95, 2.61, 1.15], [2.85, 0.88, 1.79], [2.85, 0.83, 24.38], [0.95, 2.54, 25.02], [0.95, 0.02, 26.21], [4.75, 2.61, 1.15], [6.65, 0.88, 1.79], [6.65, 0.83, 24.38], [4.75, 2.54, 25.02], [4.75, 0.02, 26.21], [2.85, 6.86, 1.15], [4.75, 5.13, 1.79], [4.75, 5.08, 24.38], [2.85, 6.79, 25.02], [2.85, 4.27, 26.21], [8.55, 2.61, 1.15], [10.45, 0.88, 1.79], [10.45, 0.83, 24.38], [8.55, 2.54, 25.02], [8.55, 0.02, 26.21], [6.65, 6.86, 1.15], [8.55, 5.13, 1.79], [8.55, 5.08, 24.38], [6.65, 6.79, 25.02], [6.65, 4.27, 26.21], [-0.95, 3.43, 2.71], [0.95, 1.71, 3.59], [2.85, 0.03, 4.39], [-0.95, 2.57, 5.27], [0.95, 0.88, 6.16], [0.95, 3.43, 6.97], [2.84, 1.74, 7.84], [0.95, 0.05, 8.73], [0.95, 2.58, 9.58], [2.78, 0.89, 10.47], [-0.92, 3.39, 11.35], [0.95, 4.38, 13.08], [2.78, 0.86, 15.7], [-0.91, 3.36, 14.81], [0.95, 2.55, 16.58], [-0.94, 4.23, 17.45], [2.84, 1.69, 18.32], [0.95, 3.38, 19.2], [0.95, 0.83, 20.01], [-0.95, 2.52, 20.89], [0.95, 4.22, 21.75], [0.95, 1.65, 22.57], [-0.95, 3.38, 23.46], [2.85, 3.43, 2.71], [4.75, 1.71, 3.59], [6.65, 0.03, 4.39], [2.85, 2.57, 5.27], [4.75, 0.88, 6.14], [4.76, 3.44, 6.95], [6.66, 1.74, 7.81], [4.74, 0.04, 8.68], [4.74, 2.59, 9.48], [6.64, 0.88, 10.35], [2.82, 3.39, 11.35], [4.75, 1.7, 11.9], [4.78, 4.24, 13.09], [4.75, 1.66, 14.27], [2.81, 3.36, 14.81], [6.64, 0.84, 15.82], [4.73, 2.56, 16.68], [2.84, 4.23, 17.45], [6.65, 1.7, 18.35], [4.76, 3.39, 19.22], [4.75, 0.83, 20.02], [2.85, 2.52, 20.89], [4.75, 4.22, 21.77], [4.75, 1.66, 22.58], [2.85, 3.38, 23.46], [0.95, 7.68, 2.7], [2.85, 5.96, 3.59], [4.75, 4.28, 4.39], [0.95, 6.82, 5.26], [2.85, 5.12, 6.15], [2.84, 7.69, 6.94], [4.75, 5.99, 7.81], [2.84, 4.27, 8.71], [2.84, 6.86, 9.49], [4.76, 5.12, 10.35], [0.95, 7.7, 11.32], [2.88, 5.95, 11.89], [2.98, 8.41, 13.09], [2.88, 5.92, 14.27], [0.95, 7.67, 14.85], [4.76, 5.09, 15.82], [2.84, 6.82, 16.68], [0.95, 8.51, 17.44], [4.75, 5.95, 18.35], [2.85, 7.64, 19.23], [2.85, 5.07, 20.01], [0.95, 6.77, 20.9], [2.85, 8.47, 21.78], [2.85, 5.9, 22.57], [0.95, 7.63, 23.46], [6.65, 3.43, 2.7], [8.55, 1.71, 3.59], [10.45, 0.02, 4.41], [6.65, 2.57, 5.26], [8.55, 0.87, 6.15], [8.56, 3.44, 6.94], [10.45, 1.74, 7.82], [8.56, 0.02, 8.71], [8.56, 2.61, 9.49], [10.45, 0.86, 10.39], [6.64, 3.42, 11.23], [8.52, 1.7, 11.89], [8.43, 4.16, 13.09], [8.52, 1.67, 14.27], [6.64, 3.39, 14.94], [10.45, 0.83, 15.77], [8.56, 2.57, 16.68], [6.66, 4.25, 17.49], [10.45, 1.7, 18.34], [8.56, 3.39, 19.23], [8.55, 0.82, 20.01], [6.65, 2.52, 20.91], [8.55, 4.22, 21.78], [8.55, 1.65, 22.57], [6.65, 3.38, 23.47], [4.75, 7.68, 2.7], [6.65, 5.96, 3.59], [8.55, 4.28, 4.39], [4.75, 6.82, 5.26], [6.66, 5.13, 6.14], [6.64, 7.69, 6.95], [8.56, 5.98, 7.84], [6.66, 4.29, 8.68], [6.67, 6.84, 9.48], [8.62, 5.14, 10.47], [4.76, 7.67, 11.23], [6.65, 5.95, 11.9], [6.62, 8.49, 13.09], [6.65, 5.91, 14.27], [4.77, 7.64, 14.94], [8.62, 5.11, 15.7], [6.67, 6.8, 16.68], [4.74, 8.5, 17.49], [8.56, 5.94, 18.32], [6.64, 7.64, 19.22], [6.66, 5.08, 20.02], [4.75, 6.77, 20.91], [6.65, 8.47, 21.77], [6.65, 5.91, 22.58], [4.75, 7.63, 23.47], [0.95, 1.68, 13.1]], "top_of_the_easiest_route_A": [[0.95, 2.61, 1.15], [2.85, 0.88, 1.79], [2.85, 0.83, 24.38], [0.95, 2.54, 25.02], [0.95, 0.02, 26.21], [4.75, 2.61, 1.15], [6.65, 0.88, 1.79], [6.65, 0.83, 24.38], [4.75, 2.54, 25.02], [4.75, 0.02, 26.21], [2.85, 6.86, 1.15], [4.75, 5.13, 1.79], [4.75, 5.08, 24.38], [2.85, 6.79, 25.02], [2.85, 4.27, 26.21], [8.55, 2.61, 1.15], [10.45, 0.88, 1.79], [10.45, 0.83, 24.38], [8.55, 2.54, 25.02], [8.55, 0.02, 26.21], [6.65, 6.86, 1.15], [8.55, 5.13, 1.79], [8.55, 5.08, 24.38], [6.65, 6.79, 25.02], [6.65, 4.27, 26.21], [-0.94, 3.43, 2.7], [0.96, 1.71, 3.58], [2.86, 0.02, 4.41], [-0.94, 2.58, 5.25], [0.96, 0.87, 6.14], [0.97, 3.45, 6.92], [2.87, 1.74, 7.8], [0.96, 0.02, 8.71], [0.92, 2.61, 9.38], [2.92, 0.75, 10.28], [-0.89, 3.42, 11.29], [1.5, 2.14, 11.75], [0.78, 4.38, 13.18], [-1.01, 3.43, 14.95], [2.81, 0.84, 15.72], [0.95, 2.55, 16.63], [-0.95, 4.23, 17.5], [2.82, 1.69, 18.34], [0.94, 3.38, 19.24], [0.94, 0.82, 20.01], [-0.96, 2.52, 20.91], [0.94, 4.22, 21.77], [0.94, 1.65, 22.58], [-0.95, 3.38, 23.47], [2.85, 3.43, 2.69], [4.75, 1.71, 3.59], [6.66, 0.03, 4.38], [2.86, 2.58, 5.26], [4.77, 0.87, 6.14], [4.76, 3.45, 6.92], [6.67, 1.75, 7.8], [4.79, 0.02, 8.66], [4.76, 2.6, 9.44], [6.63, 0.88, 10.39], [2.96, 4.15, 11.8], [4.61, 1.86, 11.86], [5.01, 4.25, 13.2], [4.77, 1.65, 14.24], [2.83, 3.4, 14.74], [6.6, 0.86, 15.85], [4.7, 2.55, 16.67], [2.84, 4.24, 17.45], [6.63, 1.69, 18.37], [4.73, 3.38, 19.23], [4.73, 0.82, 20.03], [2.84, 2.52, 20.9], [4.74, 4.22, 21.78], [4.74, 1.65, 22.58], [2.85, 3.38, 23.46], [0.96, 7.68, 2.7], [2.86, 5.96, 3.59], [4.75, 4.28, 4.38], [0.96, 6.82, 5.27], [2.86, 5.14, 6.14], [2.86, 7.68, 6.96], [4.77, 5.98, 7.82], [2.86, 4.28, 8.75], [2.86, 6.8, 9.55], [4.78, 5.16, 10.35], [0.99, 7.72, 11.36], [2.92, 8.52, 13.06], [2.88, 5.91, 13.92], [0.97, 7.58, 14.84], [4.72, 5.12, 15.78], [2.83, 6.79, 16.6], [0.96, 8.49, 17.44], [4.72, 5.94, 18.36], [2.83, 7.63, 19.21], [2.84, 5.07, 20.02], [0.94, 6.77, 20.91], [2.84, 8.47, 21.77], [2.84, 5.9, 22.58], [0.95, 7.63, 23.47], [6.65, 3.43, 2.7], [8.56, 1.71, 3.59], [10.46, 0.03, 4.38], [6.66, 2.58, 5.25], [8.56, 0.88, 6.14], [8.56, 3.44, 6.93], [10.47, 1.74, 7.84], [8.56, 0.06, 8.68], [8.57, 2.61, 9.49], [10.48, 0.91, 10.41], [6.64, 3.43, 11.21], [8.54, 1.72, 11.89], [8.37, 4.12, 13.14], [8.48, 1.68, 14.3], [6.63, 3.38, 15.01], [10.47, 0.8, 15.77], [8.56, 2.55, 16.72], [6.6, 4.23, 17.53], [10.45, 1.69, 18.35], [8.54, 3.39, 19.24], [8.54, 0.83, 20.03], [6.64, 2.52, 20.92], [8.54, 4.22, 21.78], [8.55, 1.66, 22.58], [6.65, 3.38, 23.47], [4.75, 7.68, 2.7], [6.66, 5.96, 3.58], [8.56, 4.28, 4.39], [4.76, 6.82, 5.26], [6.67, 5.13, 6.13], [6.67, 7.68, 6.93], [8.56, 5.99, 7.8], [6.68, 4.3, 8.67], [6.7, 6.85, 9.49], [8.64, 5.14, 10.45], [4.77, 7.68, 11.27], [6.68, 5.98, 11.9], [6.64, 8.5, 13.1], [6.68, 5.94, 14.29], [4.72, 7.64, 14.85], [8.54, 5.06, 15.84], [6.63, 6.8, 16.71], [4.73, 8.47, 17.5], [8.55, 5.94, 18.36], [6.64, 7.64, 19.23], [6.64, 5.07, 20.04], [4.74, 6.77, 20.91], [6.64, 8.47, 21.78], [6.64, 5.91, 22.58], [4.75, 7.63, 23.47], [0.74, 1.63, 14.01]]}, "notes_on_the_results": {"doubts": ["For Hf in place of Rh, with one Rh vacancy, at the boundary: in this narrow cell it can travel through its periodic image, by a closed row of displaced atoms or by leaving a part of itself behind, which is no lone defect's route. Such forms, and the hops whose proposed paths do so, were set aside. ", "For Hf as an interstitial, or on a site beside an interstitial Rh atom, at the boundary: its highest hop along [1-20] moves 3 atoms at once, by 9.2 Å in all, in a cell only 8.5 Å wide, so its barrier may depend on that width."]}, "run_times": ["search for forms and paths on the learned potential PET-MAD, 27 runs (107 to 151 atoms): 1 to 3,652 s each on 8 vCPUs (AMD EPYC, AMD EPYC 9755, Intel Xeon).", "search for forms and paths on the learned potential PET-MAD, 4 runs (149 to 151 atoms): 65 to 8,025 s each on 16 vCPUs (AMD EPYC, AMD EPYC 9755, Intel Xeon).", "force constants on the learned potential PET-MAD, from which DFT's optimiser starts, 19 runs (149 to 151 atoms): 45 to 332 s each on 8 vCPUs (AMD EPYC, AMD EPYC 9755, Intel Xeon).", "r²SCAN relaxations of forms, paths and saddles in the DFT code, 27 runs (149 to 151 atoms): 14 to 164 s each on one H100.", "r²SCAN single point, with a search for lower electronic states, in the DFT code, 20 runs (107 to 151 atoms): 35 to 75 s each on one H100.", "PBEsol stresses of the perfect crystal, for its lattice, in the DFT code (1 atoms): 6 s on 16 vCPUs (AMD EPYC).", "PBEsol single point, with a search for lower electronic states, in the DFT code, 8 runs (149 to 151 atoms): 26 to 31 s each on one H100.", "RPBE stresses of the perfect crystal, for its lattice, in the DFT code (1 atoms): 5 s on 16 vCPUs (AMD EPYC).", "RPBE single point, with a search for lower electronic states, in the DFT code, 8 runs (149 to 151 atoms): 28 to 39 s each on one H100.", "r²SCAN single point, with a search for lower electronic states, in the DFT code, 2 runs (108 to 150 atoms): 39 to 61 s each on one H200.", "PBEsol single point, with a search for lower electronic states, in the DFT code (150 atoms): 33 s on one H200.", "RPBE single point, with a search for lower electronic states, in the DFT code (150 atoms): 27 s on one H200.", "r²SCAN relaxations of forms, paths and saddles in the DFT code, 6 runs (107 to 108 atoms): 142 to 516 s each on 8 vCPUs (AMD EPYC, AMD EPYC 9755, Intel Xeon).", "PBEsol single point, with a search for lower electronic states, in the DFT code, 5 runs (107 to 108 atoms): 139 to 433 s each on 8 vCPUs (AMD EPYC, AMD EPYC 9755).", "RPBE single point, with a search for lower electronic states, in the DFT code, 5 runs (107 to 108 atoms): 259 to 417 s each on 8 vCPUs (AMD EPYC, AMD EPYC 9755)."]}